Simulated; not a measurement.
{"subject": "Diffusion of one Zn adatom at an A step (with a square microfacet) of Co(0001)", "series": ["Adatoms at an A step (with a square microfacet) of Co(0001), in which the adatom changes", "Zn adatoms at an A step (with a square microfacet) of metals' close-packed faces, in which the substrate's metal changes"], "substrate": "The cell has Co₁₀₈ and one adatom, in 7.55 × 17.90 Å at 90°, and is 24.5 Å high. It was cut from the hcp crystal (a = 2.516 Å in RPBE, and r²SCAN+rVV10's c/a of 1.626), with close-packed rows along x, and its lowest 54 atoms are held. The slab is the vicinal (1 0 -1 8) face, whose straight steps have no kinks and lie only four or five rows apart. In RPBE the slab's moments of over 0.3 μB are all parallel. The clean slab was relaxed in each semilocal method, also from one random shake, which found nothing lower by over 0.02 eV. No other reconstruction was tried, whatever the real face does.", "method": {"RPBE": "Plane-wave PAW in the DFT code, with a cutoff of 420 eV (the middle of a smooth one), 4 × 2 k-points shifted off Γ, Gaussian smearing of 0.15 eV extrapolated to zero, and a dipole correction. Spin is collinear, with a free moment. Each site and saddle is converged to 0.03 eV/Å on DFT's own forces, and each saddle's DFT curvature along its path is negative or nearly zero, unless a doubt says otherwise. Forces had an SCF tolerance of 1e-6 eV an atom, which is looser than the default. Each energy had the default, and the program's search for lower electronic states. In a magnetic slab that search keeps the order of the slab's moments.", "r²SCAN+rVV10": "Converged in the same way at its own lattice constant (-2.1%), with a cutoff of 510 eV. Its points began at RPBE's, and it had no search of its own for other sites or paths.", "search": "The learned potential PET-OMat-S v1.0.0, corrected to this case's 36 RPBE points, proposed the structures. From 16 unlike places it found 5 sites and traced 4 paths between sites, and 3 exchanges with one surface atom, of which DFT followed the lowest if it came within about 0.6 eV of the hops. Every energy here is DFT's, but which sites a saddle joins, and the stability of each point in other directions, rest on that corrected potential.", "left_out": "The energies have no zero-point or thermal part, and no spin–orbit coupling. The cell is neutral, and the surface has no defects but those named."}, "known_errors": ["Against 5 measured barriers along steps, r²SCAN+rVV10's median error is 35% (0.27 eV), and against 10 measured Ehrlich–Schwoebel barriers it is 0.15 eV (120% of their mean size), with 0.68 eV the worst. PBEsol's are 39% and 136%, and RPBE's 30% and 98%. Always guessing the median measured value would err by 18% and 0.05 eV (44%), so both miss our marks. It was noticed afterwards that one measured descent probably counts from a trap at the step's brink. Counted so, r²SCAN+rVV10's median error falls to 0.10 eV (85%), which still misses. Real steps have kinks, at which descent can be easier. On flat faces, mostly of metals, r²SCAN+rVV10's barriers have a median error of 26% against 87 measurements, which misses our mark of 20%.", "Against 26 measured adsorption energies of metal atoms, nearly all on metals, r²SCAN+rVV10's median error is 26% (0.53 eV; always guessing the measured median gives 15%), and it binds too strongly in 21. That misses our mark of 10%.", "A harder search from other starts, begun on another potential, was made for 7 random cases of this sort (1 slower one had not ended, and may do worse). It changed none of 27 barriers by over 0.03 eV, and 1 more had a value in only one of the searches. Rearranged structures are only met by chance, and it met one over 0.1 eV below the usual search's lowest in none of those cases.", "In 4 random cases at steps, one more layer with a finer k-mesh and more vacuum changed barriers by a mean of 0.02 eV (4% of their mean size) and at most 0.05 eV, and adsorption energies by a mean of 0.01 eV (1% or less of their mean size) and at most 0.01 eV. It changed one case's Ehrlich–Schwoebel barriers by more, from +0.09 to -0.06 eV by a hop, and from -0.07 to -0.16 by exchange. Wider terraces weren't tried. "], "meanings": "An adsorption energy is from the clean slab and the free atom, and is negative where the atom binds. The terrace's hop runs along the step, between the first and second rows behind the edge's own. A barrier for descending counts from the lowest site at the brink, or from the terrace's if the brink has none. An Ehrlich–Schwoebel barrier is the descent's saddle less that of the terrace's hop. In an exchange the adatom takes the place of an atom of the edge, and pushes it out to the step's foot. Exchange on the terrace and along the foot isn't covered, though on some (100) faces it is the terrace's easier move.", "energies_eV": {"barrier for hopping on the terrace": {"RPBE": 0.038, "r²SCAN+rVV10": 0.063}, "barrier for hopping along the step's foot": {"RPBE": 0.204, "r²SCAN+rVV10": 0.155}, "barrier for descending by a hop": {"RPBE": 0.254, "r²SCAN+rVV10": 0.502}, "Ehrlich–Schwoebel barrier, by a hop": {"RPBE": 0.207, "r²SCAN+rVV10": 0.42}, "barrier for descending by exchange": {"RPBE": 0.681, "r²SCAN+rVV10": 0.523}, "Ehrlich–Schwoebel barrier, by exchange": {"RPBE": 0.634, "r²SCAN+rVV10": 0.441}, "energy at the step's foot, from the terrace": {"RPBE": -0.393, "r²SCAN+rVV10": -0.416}, "adsorption energy at the step's foot": {"RPBE": -1.34, "r²SCAN+rVV10": -2.149}}, "rates_per_second": {"about": "At 25, 100, 250 and 400 °C, for crossing one copy of that saddle from the site that its barrier counts from, by transition-state theory with no tunnelling or recrossing. Every method takes RPBE's prefactors, which treat the adatom alone, on a held slab, as a quantum harmonic oscillator. The prefactors haven't been checked against measurements, and an error of 0.1 eV in a barrier changes a rate 49-fold at 25 °C and 5.6-fold at 400 °C.", "hopping on the terrace": {"prefactor": "1.1e12, 1.1e12, 1.1e12, 1.1e12 (from vibrations of 1.5, 1.7 and 4.3 THz at the site, and 2.2 and 4.4 THz across the saddle)", "RPBE": "2.5e11, 3.4e11, 4.8e11, 5.8e11", "r²SCAN+rVV10": "9.6e10, 1.6e11, 2.8e11, 3.8e11"}, "hopping along the step's foot": {"prefactor": "3.0e12, 3.0e12, 3.0e12, 3.0e12 (from vibrations of 2.4, 3.6 and 4.3 THz at the site, and 2.8 and 4.5 THz across the saddle)", "note": "The barrier is under 3 kT from 400 °C in r²SCAN+rVV10. The motion is then no longer by separate hops, and the rate is only a scale.", "RPBE": "1.1e9, 5.3e9, 3.2e10, 8.8e10", "r²SCAN+rVV10": "7.2e9, 2.4e10, 9.6e10, 2.1e11"}, "descending by a hop": {"prefactor": "2.0e12, 2.0e12, 2.0e12, 2.0e12 (from vibrations of 1.6, 1.8 and 4.3 THz at the site, and 1.6 and 3.6 THz across the saddle)", "RPBE": "1.0e8, 7.5e8, 7.2e9, 2.5e10", "r²SCAN+rVV10": "6.7e3, 3.4e5, 3.0e7, 3.5e8"}, "descending by exchange": {"prefactor": "1.1e12, 1.1e12, 1.1e12, 1.1e12 (assumed to be that for hopping on the terrace, so these rates may be tenfold off or more)", "RPBE": "3.4e0, 7.1e2, 3.1e5, 8.9e6", "r²SCAN+rVV10": "1.6e3, 9.6e4, 1.0e7, 1.4e8"}}, "sites_and_saddles_in_RPBE": {"terrace site": {"nearest_neighbours_A": "2 Co at 2.51, 1 Co at 2.54", "distance_beyond_the_edge's_row_A": -2.79, "height_over_the_edge's_row_A": 2.11, "most_displaced_atom_of_the_slab": "Co, by 0.03 Å", "adatom's_Bader_charge_e": 0.15, "adatom's_Hirshfeld_moment_muB_along_the_top_layer's": 0.04, "change_in_the_work_function_eV": -0.23, "atoms_around_the_adatom_A": "Zn 0.00 0.00 0.00; Co -1.27 1.11 -1.85; Co 1.27 1.11 -1.85; Co 0.00 -1.02 -2.33; Co 0.00 3.17 -1.40; Co -2.51 -1.01 -2.32; Co 2.51 -1.01 -2.32; Co 0.00 0.84 -3.94"}, "saddle on the terrace": {"energy_over_the_terrace_site_eV": 0.038, "nearest_neighbours_A": "1 Co at 2.44, 1 Co at 2.46", "distance_beyond_the_edge's_row_A": -3.17, "height_over_the_edge's_row_A": 2.12, "most_displaced_atom_of_the_slab": "Co, by 0.06 Å", "adatom's_Bader_charge_e": 0.15, "adatom's_Hirshfeld_moment_muB_along_the_top_layer's": 0.04, "change_in_the_work_function_eV": -0.24, "adatom's_rough_share_of_the_motion_along_the_path": 0.99, "atoms_around_the_adatom_A": "Zn 0.00 0.00 0.00; Co -0.63 1.52 -1.80; Co 0.67 -0.66 -2.27; Co 1.88 1.45 -1.75; Co -1.85 -0.63 -2.22; Co 0.64 3.58 -1.33; Co -3.14 1.48 -1.79; Co -0.61 -2.76 -2.74; Co 3.17 -0.64 -2.25; Co 0.64 1.22 -3.87"}, "site at the brink": {"energy_over_the_terrace_site_eV": -0.009, "nearest_neighbours_A": "2 Co at 2.51, 1 Co at 2.55", "distance_beyond_the_edge's_row_A": -1.44, "height_over_the_edge's_row_A": 2.09, "most_displaced_atom_of_the_slab": "Co, by 0.02 Å", "adatom's_Bader_charge_e": 0.13, "adatom's_Hirshfeld_moment_muB_along_the_top_layer's": 0.03, "change_in_the_work_function_eV": -0.22, "atoms_around_the_adatom_A": "Zn 0.00 0.00 0.00; Co 1.27 -0.22 -2.15; Co -1.28 -0.22 -2.15; Co 0.00 1.90 -1.70; Co 0.00 -2.31 -2.61; Co 2.51 1.88 -1.70; Co -2.51 1.88 -1.70"}, "saddle of the descent by a hop": {"energy_over_the_terrace_site_eV": 0.245, "nearest_neighbours_A": "2 Co at 2.52", "distance_beyond_the_edge's_row_A": 1.25, "height_over_the_edge's_row_A": 1.8, "most_displaced_atom_of_the_slab": "Co, by 0.03 Å", "adatom's_Bader_charge_e": 0.11, "adatom's_Hirshfeld_moment_muB_along_the_top_layer's": 0.06, "change_in_the_work_function_eV": -0.19, "adatom's_rough_share_of_the_motion_along_the_path": 0.99, "atoms_around_the_adatom_A": "Zn 0.00 0.00 0.00; Co 1.25 -0.83 -2.03; Co -1.26 -0.83 -2.03; Co 0.00 -2.92 -2.48; Co 1.26 1.10 -3.52; Co -1.27 1.10 -3.52"}, "saddle of the descent by exchange": {"energy_over_the_terrace_site_eV": 0.672, "nearest_neighbours_A": "1 Co at 2.46, 1 Co at 2.47, 1 Co at 2.57, 1 Co at 2.68", "distance_beyond_the_edge's_row_A": -0.57, "height_over_the_edge's_row_A": 1.51, "most_displaced_atom_of_the_slab": "Co, by 1.31 Å, with its neighbours 1 Co at 2.22, 1 Co at 2.30, 1 Zn at 2.47, 1 Co at 2.54, 1 Co at 2.58 Å", "adatom's_Bader_charge_e": 0.05, "adatom's_Hirshfeld_moment_muB_along_the_top_layer's": -0.03, "change_in_the_work_function_eV": -0.1, "adatom's_rough_share_of_the_motion_along_the_path": 0.27, "atoms_around_the_adatom_A": "Zn 0.00 0.00 0.00; Co 1.08 -1.29 -1.79; Co -0.91 1.98 -1.16; Co -1.47 -1.17 -1.75; Co 2.20 0.81 -1.30; Co -2.89 0.82 -1.29; Co 1.01 0.67 -3.34; Co -1.46 0.70 -3.34; Co -0.21 -3.31 -2.27; Co -0.21 -1.44 -3.86; Co 3.55 -1.26 -1.79; Co -0.10 2.87 -3.04"}, "site at the step's foot": {"energy_over_the_terrace_site_eV": -0.393, "nearest_neighbours_A": "3 Co at 2.54, 2 Co at 2.59", "distance_beyond_the_edge's_row_A": 2.29, "height_over_the_edge's_row_A": 0.14, "most_displaced_atom_of_the_slab": "Co, by 0.04 Å", "adatom's_Bader_charge_e": 0.13, "adatom's_Hirshfeld_moment_muB_along_the_top_layer's": -0.08, "change_in_the_work_function_eV": -0.06, "atoms_around_the_adatom_A": "Zn 0.00 0.00 0.00; Co 0.00 1.85 -1.73; Co 1.29 -0.28 -2.17; Co -1.29 -0.28 -2.17; Co -1.25 -2.18 -0.63; Co 1.25 -2.18 -0.63; Co -2.51 1.83 -1.73; Co 2.51 1.83 -1.73; Co 0.00 -2.42 -2.70; Co 0.00 0.86 -3.98"}, "saddle along the step's foot": {"energy_over_the_terrace_site_eV": -0.189, "nearest_neighbours_A": "1 Co at 2.42, 1 Co at 2.57, 1 Co at 2.64, 1 Co at 2.68", "distance_beyond_the_edge's_row_A": 2.61, "height_over_the_edge's_row_A": 0.14, "most_displaced_atom_of_the_slab": "Co, by 0.11 Å", "adatom's_Bader_charge_e": 0.15, "adatom's_Hirshfeld_moment_muB_along_the_top_layer's": -0.05, "change_in_the_work_function_eV": -0.09, "adatom's_rough_share_of_the_motion_along_the_path": 0.96, "atoms_around_the_adatom_A": "Zn 0.00 0.00 0.00; Co -0.06 -0.63 -2.34; Co -0.06 -2.47 -0.72; Co 1.20 1.52 -1.80; Co -1.30 1.51 -1.79; Co 2.46 -0.59 -2.22; Co -2.57 -0.59 -2.23; Co 2.44 -2.49 -0.72; Co -2.56 -2.50 -0.72; Co -0.05 3.61 -1.34; Co 1.21 -2.74 -2.79; Co -1.32 -2.74 -2.79"}}, "clean_surface": {"work_function_eV": {"RPBE": 4.43, "r²SCAN+rVV10": 4.72}, "largest_Hirshfeld_moment_of_an_atom_muB": {"RPBE": 1.9, "r²SCAN+rVV10": 2.0}}, "free_atom": {"moment_muB": {"RPBE": 0.0, "r²SCAN+rVV10": 0.0}}, "run_times": ["r²SCAN+rVV10 relaxation of a bulk metal in the DFT code (2 atoms): 14 s on 8 vCPUs (AMD EPYC).", "r²SCAN+rVV10 relaxation of a clean slab (108 atoms): 966 s on 16 vCPUs (AMD EPYC).", "RPBE relaxation of a bulk metal in the DFT code (2 atoms): 13 s on 8 vCPUs (AMD EPYC).", "RPBE relaxation of a clean slab, 2 runs (108 atoms): 85 to 356 s each on 16 vCPUs (AMD EPYC).", "search for sites and paths on the learned potential PET-OMat-S v1.0.0 (109 atoms): 138 s on 8 vCPUs (Intel Xeon).", "RPBE single points that steer the search in the DFT code, 8 runs (109 atoms): 150 to 608 s each on 16 vCPUs (AMD EPYC, AMD EPYC 9755, Intel Xeon).", "search for sites and paths on the learned potential PET-OMat-S v1.0.0, corrected to the DFT points so far, 5 runs (109 atoms): 171 to 301 s each on 8 vCPUs (AMD EPYC, Intel Xeon).", "RPBE points that settle a minimum, and its search for lower states, in the DFT code, 4 runs (109 atoms): 368 to 1,032 s each on 16 vCPUs (AMD EPYC, Intel Xeon).", "RPBE points that settle a saddle, and its search for lower states, in the DFT code, 4 runs (109 atoms): 544 to 798 s each on 16 vCPUs (AMD EPYC, Intel Xeon).", "RPBE single point of a clean slab, with the search for lower states, in the DFT code (108 atoms): 339 s on 16 vCPUs (AMD EPYC).", "RPBE states of a free atom in the DFT code (1 atoms): 7 s on 8 vCPUs (AMD EPYC).", "RPBE single points for the adatom's vibrations in the DFT code, 6 runs (109 atoms): 561 to 1,658 s each on 16 vCPUs (AMD EPYC, Intel Xeon, Intel Xeon 6975P-C).", "r²SCAN+rVV10 single point of a clean slab, with the search for lower states, in the DFT code (108 atoms): 1,022 s on 16 vCPUs (AMD EPYC).", "r²SCAN+rVV10 states of a free atom in the DFT code (1 atoms): 29 s on 8 vCPUs (AMD EPYC).", "r²SCAN+rVV10 points that settle a saddle, and its search for lower states, in the DFT code, 4 runs (109 atoms): 803 to 1,171 s each on 32 vCPUs (AMD EPYC).", "r²SCAN+rVV10 points that settle a minimum, and its search for lower states, in the DFT code, 3 runs (109 atoms): 578 to 1,173 s each on 32 vCPUs (AMD EPYC, Intel Xeon).", "r²SCAN+rVV10 points that settle a minimum, and its search for lower states, in the DFT code (109 atoms): 89 s on one H100."]}